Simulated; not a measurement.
{"formula": "Mn3Sb4(N2H4)2(OH)2S8", "space_group": "P-1", "property": "lattice thermal conductivity", "of": {"temperature_K": 600}, "method": {"name": "the phonons' Boltzmann equation with three-phonon, four-phonon and isotope scattering but none by spins, and wave-like tunnelling between branches, on forces from r²SCAN+rVV10", "program": "The DFT code, phono3py 4.13 and FourPhonon 1.3, with our own scripts for the force constants", "known_error": "In our tests near 300 K, some in PBEsol, crystals that were too anharmonic for this method or had imaginary modes came out at 0.3 to 4 times the measured value."}, "notes": ["The crystal is taken as perfectly ordered, and any mixing of its elements on one kind of site, as in a solid solution, would usually lower the conductivity, and greatly if their masses differ widely.", "The forces are those of the antiferromagnetic state that was calculated, at 0 K. Heat that the spins carry is left out, and so is their scattering of phonons. That scattering would lower the lattice's part, above all where the spins are disordered. In our test at 300 K, MnF₂, MnO and MnTe, and NiO and Fe₂O₃ with a U, came out at 0.7 to 1.4 times their measured conductivities, but Cr₂O₃ at 3.4 times.", "An element's sites are numbered in the order in which the structure lists them.", "Wavevectors q are in the reciprocal axes of the conventional cell.", "The values leave out spin–orbit coupling.", "The remaining notes are on the crystal's structure and ground state.", "Without a U, the gap in r²SCAN+rVV10 of a compound with moments on an open d shell can be several times too narrow.", "r²SCAN+rVV10 can choose the wrong magnetic order, or give one to a crystal that really has none."], "caution": "Some of these results are doubtful; see the notes after them.", "structure": {"cell": {"a": 6.058, "b": 6.287, "c": 12.287, "alpha": 80.98, "beta": 90.21, "gamma": 82.8}, "sites": [["Mn", "1a", 0, 0, 0], ["Mn", "2i", 0.0584, 0.4711, 0.1297], ["Sb", "2i", 0.1604, 0.2267, 0.4603], ["Sb", "2i", 0.3616, 0.7349, 0.3012], ["O", "2i", 0.1343, 0.2992, 0.9957], ["N", "2i", 0.1995, 0.9309, 0.8525], ["N", "2i", 0.2423, 0.7044, 0.8408], ["H", "2i", 0.1139, 0.0085, 0.7827], ["H", "2i", 0.3142, 0.6947, 0.7661], ["H", "2i", 0.2916, 0.2787, 0.9777], ["H", "2i", 0.3476, 0.9939, 0.8523], ["H", "2i", 0.3606, 0.6325, 0.899], ["S", "2i", 0.0094, 0.3798, 0.6865], ["S", "2i", 0.2325, 0.8236, 0.5526], ["S", "2i", 0.2702, 0.1354, 0.2717], ["S", "2i", 0.3565, 0.7327, 0.1016]], "relaxed_in": "r²SCAN+rVV10", "starting_structure": "a calculated one from the Materials Cloud three-dimensional crystals database, as copied in the data set Massive Atomic Diversity"}, "values": {"conductivity_W_per_m_K": null}, "ground_state": {"method": "r²SCAN+rVV10", "program": "dft", "energy_above_hull_meV_per_atom": 72, "magnetic_order": "antiferromagnetic"}, "notes_on_the_results": {"notes": ["The conductivity isn't settled, since the calculation gives its phonons a mean width of 42.4% of their frequencies, counting none as over 100%, which is too wide for the method, whose limit is 8%. That width may be the method's error, since the crystal has stiff bonds, with phonons up to 3515 cm⁻¹, and where such bonds swing, as in a molecular ion, this method can overstate four-phonon scattering. Without four-phonon scattering, whose calculated rates are unsure once they are so high, the mean width would be 6.7%. The fitted force constants give no imaginary phonon.", "Much of the heat would pass by tunnelling between modes, which this method overestimates in a crystal of weakly bound layers, chains or molecules. The solution itself came to 1.28 W/(m K), as a mean over directions. That and the figures below may be far off, and count as no values. In our tests, crystals that were too anharmonic mostly came out at 0.4 to 0.9 times their measured conductivities, but CuI at 4 times. The force constants were fitted to the forces in 70 randomly displaced supercells, with Born charges found by perturbation theory with PBEsol+U, on the crystal as relaxed in that, with a U of 3.9 eV on Mn.", "By direction, the solution came to 1.27 W/(m K) along a, 0.94 along b and 1.54 along c, and its principal values are 0.91, 1.13 and 1.79. The lowest lies 16° from b. The lowest isn't settled, since much of it is tunnelling between modes, which this method overestimates across weakly bound layers or chains.", "The heat capacity is 2.19 MJ/(m³ K). In displacements as large as classical thermal motion's, the cubic forces are 24% of the harmonic ones. The strongest bonds set that figure, which says little of a loosely held atom. Over all the modes, most of which carry little heat, the phonons' widths are on average 42.4% of their frequencies, and would be 6.7% without four-phonon scattering. Four-phonon collisions make 42% of the scattering of those that carry the heat.", "Half of the heat is carried by phonons below 29 cm⁻¹, and nine tenths below 65, in a spectrum that reaches 3515 and whose widest gap runs from 1603 to 3336. Half is carried by free paths of over 6.4 nm, in modes that hold 0.29% of the heat capacity. Half is carried by phonons that are faster than 1.8 km/s, and half by those that live longer than 3.0 ps. These medians follow whichever modes still carry the heat, so more scattering can raise them.", "By frequency, 17% of the heat is carried below 20 cm⁻¹, and from there, in steps of 10 cm⁻¹, the shares are 36, 24, 8, 3, 2, 1, 1 and 1%, with 5% above 100. By branch, counted from the lowest at each wavevector, the first 6 carry 27, 33, 25, 1, 2 and 1%, and the other 87 together 10%.", "These are the 8 modes with the largest shares of the heat on this mesh of 189 wavevectors, each with its number of equivalent wavevectors, its frequency, speed and lifetime, and their joint share: branch 3 at q = (1/9, 0, 0), ×2, 20 cm⁻¹, 3.2 km/s, 11 ps, 8.3%; branch 2 at q = (0, 1/7, 0), ×2, 20 cm⁻¹, 2.5 km/s, 8.8 ps, 5.6%; branch 2 at q = (0, 0, 1/3), ×2, 24 cm⁻¹, 2.5 km/s, 5.2 ps, 4.1%; branch 3 at q = (1/9, 1/7, 0), ×2, 34 cm⁻¹, 3.2 km/s, 4.3 ps, 3.9%; branch 3 at q = (0, 1/7, 0), ×2, 33 cm⁻¹, 3.7 km/s, 2.6 ps, 3.5%; branch 2 at q = (1/9, 0, 0), ×2, 10 cm⁻¹, 1.7 km/s, 15 ps, 3.0%; branch 1 at q = (0, 0, 1/3), ×2, 16 cm⁻¹, 1.8 km/s, 5.7 ps, 2.3%; branch 2 at q = (1/9, −1/7, 0), ×2, 22 cm⁻¹, 2.1 km/s, 6.9 ps, 2.3%. The modes nearest Γ also stand for the longer waves that the mesh misses, so their shares, and those of the lowest frequencies, depend on the mesh. The four-phonon rates are sampled at random, so the lifetime and share of a mode that is scattered mostly that way can be far off.", "It would be 16% higher without four-phonon scattering, the same with one isotope of each element, and the same by relaxation times. Tunnelling between modes gives 86% of it, or 1.1 W/(m K), which is left out of the shares of the heat above. Our own correction for the longest sound waves, which phono3py's mesh samples poorly, gives 3% of the conductivity. In grains of 100 nm, whose walls scatter every phonon, it is 1.26 W/(m K), or 98% as much. That includes 1.1 W/(m K) of tunnelling, which was calculated again with the walls' scattering added to the modes' widths. Of the heat in those grains, tunnelling aside, half is carried below 30 cm⁻¹ and nine tenths below 68, and the lowest three branches carry 84%. Tunnelling isn't calculated again for the mean values without four-phonon scattering and with one isotope of each element, but is held at 1.1 W/(m K).", "By the fitted force constants, the lowest optical mode at Γ is 48 cm⁻¹, with 49% of its kinetic energy on Mn (40% on Mn1), 30% on Sb (24% on Sb1) and 13% on S; and the lowest mode of the waves that double the cell, at q = (0, 0, 1/2), is 22 cm⁻¹, moving the atoms mostly along a, with 31% of its kinetic energy on Sb (26% on Sb2), 30% on Mn (17% on Mn2 and 13% on Mn1) and 25% on S (11% on S4). Under 40 cm⁻¹ the fit can be off by tens of cm⁻¹, and can hide a weak instability. A mode can be low because its atoms are heavy, so these shares needn't show which atom is held most loosely.", "At 600 K its phonons are strongly damped. Heat then also shifts their frequencies, which is left out, and can change the value by a third or more. The widths and the four-phonon share may be too high, and the conductivity too low, since the crystal has stiff bonds, with phonons up to 3515 cm⁻¹, and where such bonds swing, as in a molecular ion, this method can overstate four-phonon scattering. Hydrogen's zero-point motion is large, and its effect on the force constants is left out. In our test, r²SCAN gave LiH 1.5 times its measured conductivity, and NaH 3 times a pressed pellet's.", "A separate calculation of its harmonic spectrum, by frozen waves, found no imaginary mode at its own wavevectors."]}, "run_times": {"this_property": ["Drawing of randomly displaced supercells: 12 s on 4 vCPUs (Intel Xeon).", "r²SCAN+rVV10 single point, 74 runs (spin-polarised): from 38 s (186 atoms, 4 k-points) to 7.3 min (310 atoms, 4 k-points) on 16 vCPUs, summing to 3.1 h.", "PBEsol+U single point (62 atoms, 12 k-points, spin-polarised): 22 s on 16 vCPUs (Intel Xeon).", "PBEsol+U relaxation, 2 runs (62 atoms, spin-polarised): 39 s (12 k-points, 15 steps) and 92 s (54 k-points, 2 steps) on 16 vCPUs.", "PBEsol+U single point with band energies, 3 runs (62 atoms, 54 k-points, spin-polarised): from 79 s (bands at 46 k-points) to 4.5 min (bands at 87 k-points) on 16 vCPUs (Intel Xeon), summing to 7.1 min.", "PBEsol+U DFPT permittivity and Born charges with their ground state (62 atoms, 36 k-points, further k-points of its own for the field's response, spin-polarised): 6.5 min on 16 vCPUs (AMD EPYC).", "phono3py and FourPhonon, phonon Boltzmann transport with three-phonon scattering and randomly sampled four-phonon processes, after a fit of force constants to given forces (31 atoms, 189 three-phonon q-points): 26 min on 32 vCPUs (AMD EPYC).", "Together these used 67 vCPU-hours."]}}